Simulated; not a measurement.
{"formula": "CaAuZn2Al", "space_group": "Imm2", "property": "plasma frequency and Fermi velocity", "method": {"name": "r²SCAN", "program": "The DFT code and BoltzTraP2 26.3.1", "known_error": "In our tests on 28 metals, its plasma frequencies missed the measured ones by 13% in the median and were mostly too high, most of all in the magnets Fe and FeSn, at 1.7 and 2.6 times the measured."}, "notes": ["BoltzTraP2 interpolated the bands from 941 irreducible k-points. The sums over the Fermi surface are at 300 K, without spin–orbit coupling. The plasma frequency is Drude's, unscreened. All electrons are taken to have one mean free path λ, which isn't calculated. Correlations that make electrons heavier are left out."], "structure": {"cell": {"a": 4.111, "b": 4.186, "c": 11.274}, "sites": [["Ca", "2a", 0, 0, 0], ["Au", "2a", 0, 0, 0.3868], ["Zn", "2a", 0, 0, 0.6135], ["Zn", "2b", 0, 0.5, 0.2436], ["Al", "2b", 0, 0.5, 0.7487]], "relaxed_in": "r²SCAN", "starting_structure": "a calculated one from the Alexandria database"}, "values": {"plasma_frequency_eV": 6.51, "rms_fermi_velocity_1e5_m_per_s": 8.36, "resistivity_times_mean_free_path_1e-16_ohm_m2": 10.1, "lowest_plasma_frequency_eV": 5.96, "highest_plasma_frequency_eV": 7.07, "resistivity_times_mean_free_path_along_best_axis_1e-16_ohm_m2": 8.48, "resistivity_times_mean_free_path_along_worst_axis_1e-16_ohm_m2": 13.0}, "ground_state": {"method": "r²SCAN", "program": "dft", "energy_above_hull_meV_per_atom": 48, "magnetic_order": "none"}, "notes_on_the_results": {"notes": ["The plasma frequency is 7.07 eV along a, 6.46 along b and 5.96 along c, with a root mean square of 6.51. On their own k-mesh, these sums have 0.45 states per eV and atom at the Fermi level.", "The resistivity times λ is 8.48 × 10⁻¹⁶ Ω m² along a, 9.85 along b and 13.0 along c, with a harmonic mean of 10.1."]}, "run_times": {"this_property": ["r²SCAN single point with band energies, 4 runs (5 atoms, 480 k-points): from 20 s (bands at 143 k-points) to 30 s (bands at 320 k-points) on 4 vCPUs (AMD EPYC), summing to 1.7 min.", "r²SCAN single point with band energies (5 atoms, 480 k-points, bands at 941 k-points): 11 s on 16 vCPUs (AMD EPYC).", "BoltzTraP2, band interpolation and Boltzmann transport, 3 runs (5 atoms): from 13 s (4 bands, 143 irreducible k-points) to 15 s (5 bands, 941 irreducible k-points) on 4 vCPUs (AMD EPYC), summing to 42 s.", "Together these used 13 vCPU-minutes."]}}